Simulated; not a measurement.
{"fragment": "H2O2", "formula": "H2O2", "covered_by": "C6H6*, 3 in the cell, or 1.7 a nm²", "abbreviations": {"C6H6": "benzene, C6H6"}, "face": "Mo(110)", "about": "Part of a network of reactions for the thermal atomic layer deposition of Mo on itself. The slab was cut from the crystal at rev-vdW-DF2's lattice (a = 3.149 Å), and is 6.7 Å thick, with its lowest 50% of atoms held. In rev-vdW-DF2's tests of this slab with Cl, CO and an adatom, a finer k-mesh than the energies' moved an energy of adsorption by up to 0.03 eV (1.5%), a wider cell (where the site was the same) by 0.02 eV (0.8%), and more held layers by 0.02 eV (0.9%), where the percentages are of those energies' mean size. ", "method": "Plane-wave PAW DFT in our DFT code. rev-vdW-DF2 made the structures and vibrations, from starts that learned potentials proposed, and r²SCAN+rVV10, optB88-vdW and RPBE are single points on those structures. optB88-vdW is close kin to rev-vdW-DF2, so their agreement shows little. RPBE has no dispersion, so it binds large fragments too weakly, to the slab and to each other. A star marks what is adsorbed. Energies are electronic, with no zero-point energy unless they say so. PET-MAD ran with D3 dispersion. The slab is Mo100, with its lowest 50 atoms held, in a cell of 1.75 nm² by 22.5 Å, with a dipole correction. Its k-mesh is 2×2 shifted for structures and 3×3 for energies, which are extrapolated from a Gaussian smearing of 0.2 eV. Each energy had a search for lower electronic states. rev-vdW-DF2's also tested for a magnet, and the other methods have spin only where it found one. In a bond or a structure the slab's atoms are marked (s) and the layer's (l), and z is from the slab's highest atom under the layer alone. Atoms count as bonded within 1.22 times the sum of their covalent radii plus 0.1 Å, and hollows of different stacking aren't told apart. The layer's copies are spectators, and whatever the equation names is added to them. Every structure has that same count, which stay whole on the slab but are arranged anew, and its energy is taken against the layer alone, as its own search arranged it, which needn't be the lowest way. What is added can squeeze the spectators into the rest of a small cell, which can cost more than on a wide face at this coverage. Only a metal atom that is added, bare or in a complex, may bond to spectators, and not if one of its ligands is their like. Any other bond to one counts as another species, and so as another step. Whether such a layer would form, or last at a process's temperature, isn't tested here.", "the_layer_alone_in_rev-vdW-DF2": {"copies_by_their_bonds": {"C to 1 Mo (×3); C to 2 Mo (×2); C to 3 Mo": 3}}, "known_errors": ["Against 9 binding energies of H, O and small molecules on Ru, Rh and Ir, derived from measurements, the mean absolute error was 0.33 eV (29% of the mean size) in rev-vdW-DF2, 0.49 (43%) in r²SCAN+rVV10, 0.33 (29%) in optB88-vdW and 0.29 (25%) in RPBE. In rev-vdW-DF2, all of them were too strong. RPBE's error is mostly that of NH₃ and two alkanes, which it binds too weakly or not at all. In rev-vdW-DF2, 7 differences between them of over 0.2 eV (0.61 on average) were 25% off, and 100% had the right sign. So rev-vdW-DF2 missed our pass mark (0.2 eV and 25%, with differences under 50% off and 85% right in sign). Trends between faces are barely tested. No measured case had a halogen, a precursor or a large ligand, or was on Mo or a compound.", "That check is of clean faces. Among spectators only two values were checked, water's binding among O on Ru and CO's barrier to burning among O on Rh (with 0.44 of a layer, against the measured 0.5), and the mean absolute error was 0.18 eV (20% of the mean size) in rev-vdW-DF2, 0.33 (37%) in r²SCAN+rVV10, 0.18 (21%) in optB88-vdW and 0.27 (30%) in RPBE. These are too few for a pass.", "A lower arrangement may exist. A fragment that is no step's reactant has seldom had such a start.", "Of 161 random states and tops on covered faces, a search twice as long from another seed found one lower by over 0.1 eV for 29 (18%), by 1.12 eV at most, and only a higher one for 25. It found one for 1 of the 2 that had none.", "In 14 random cases with no spin in the narrower cells, VASP's r²SCAN+rVV10 gave the saddles' heights over their two ends within 0.008 eV of this program's on average (1.0% of their mean size), and 0.04 eV at worst."], "search": "The learned potential PET-MAD relaxed 73 starts, and then 32 changes to the lowest. Some were set aside, as it broke up (39 starts). Another learned potential relaxed the lowest again. DFT relaxed 4 of the proposed structures.", "outcome": "No minimum was found in which it and the layer both stay whole, with no bond between them that would count as another species. In rev-vdW-DF2 the lowest of the starts that broke gave 2 OH*.", "run_times": ["a search for a fragment's layers with the learned potential PET-MAD (172 atoms): 2,164 s on 16 vCPUs (Intel Xeon).", "anneals by molecular dynamics, and relaxations with a learned potential, and not DFT (136 atoms): 90 s on one shared H100.", "relaxations with a learned potential, and not DFT, 2 runs (136 to 140 atoms): 2 s each on one shared H100.", "rev-vdW-DF2 relaxation of a slab in our DFT code, 8 runs (136 to 140 atoms): 226 to 1,518 s each on 16 vCPUs (AMD EPYC, Intel Xeon).", "rev-vdW-DF2 single point on a slab in our DFT code, with a search for lower electronic states, 3 runs (136 atoms): 117 to 1,660 s each on 16 vCPUs (AMD EPYC, Intel Xeon).", "a search for a fragment's poses with the learned potential PET-MAD (104 atoms): 360 s on 16 vCPUs (AMD EPYC).", "a search for a fragment's poses among spectators with the learned potential PET-MAD (140 atoms): 744 s on 16 vCPUs (AMD EPYC).", "r²SCAN+rVV10 single point on a slab in our DFT code, with a search for lower electronic states (136 atoms): 258 s on 16 vCPUs (AMD EPYC).", "optB88-vdW single point on a slab in our DFT code, with a search for lower electronic states (136 atoms): 295 s on 16 vCPUs (Intel Xeon).", "RPBE single point on a slab in our DFT code, with a search for lower electronic states (136 atoms): 91 s on 16 vCPUs (AMD EPYC)."]}